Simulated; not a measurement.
{"defect": "interstitial O", "place": "8.3 Å into the InP from interface 2, the lower cation-terminated (001) face of InP under Al₂O₃", "stack": "Al₂O₃ on In-terminated InP(001)", "series": ["interstitial O in a stack of Al₂O₃ on In-terminated InP(001), by its depth at interface 2, the lower cation-terminated (001) face of InP under Al₂O₃"], "model": "The clean cell has 262 atoms and is 11.8 × 11.8 Å in the plane. It repeats 19 Å of InP and 13 Å of amorphous Al₂O₃, with no vacuum. The cell is a periodic stack of 19 Å of InP(001), at its own r²SCAN lattice in the plane, and 13 Å of amorphous Al₂O₃, of about 3.2 g/cm³. The channel's two faces have 34 In–O and 2 In–H bonds. The film has just enough oxygen to close every shell. The learned potentials NEP89 and PET-MAD melted the film and cooled it over about 140 ps, with restraints that kept the faces' chosen bonds, the layers and a small dipole, and kept it from crystallising. It was chosen from several such quenches for a clean gap and a weak field in the channel, in r²SCAN, as Al₂O₃ on cation-terminated In₀.₅Ga₀.₅As(001), whose elements were then changed. r²SCAN made and undid 12 defects in it, to let it settle, and relaxed its atoms and its period. A real interface has many local structures, and this is only one model. The disorder of so small a cell leaves a built-in field of about 0.5 V/nm in the film, in HSE06, which shifts its levels with depth.", "method": "Plane-wave PAW DFT in our DFT code, with waves that fade out about a cutoff of 510 eV and end at 561, the one k-point (¼, ¼, ¼) and 0.01 eV of Gaussian smearing. The meta-GGA r²SCAN and the screened hybrid HSE06 each relaxed all the atoms, at a fixed lattice. The learned potential PET-MAD, which knows no charge, relaxed 78 starts near this site and proposed 32 forms. Rough neutral single points, and then the relaxed states' orbitals, suggested which charges could be stable with the Fermi level between about -0.2 and 1.6 eV on HSE06's scale below. No charge past ±4 was tried, nor past ±2 in a cell that differs from the clean one only by an O atom or an added H. r²SCAN relaxed the likeliest forms, and some that were built by rule, with the charge +2, +1, 0, −1 or −2. In each charge that it held, it also relaxed any new form among the lowest two that another learned potential found from those forms and 32 or more distortions. That search had two rounds, whose starts and forms are counted together, repeats included. The second had more and other distortions, and handed up to twice as many forms to r²SCAN. HSE06 relaxed the lowest of them and further starts, with the charge +2, +1, 0 or −2. Each charge's lowest state was then solved again, in every functional, with a free spin and a search for lower electronic states. A charge counts only if it stays at the defect. Its periodic images are removed by this study's own solution of Komsa and Pasquarello's model, with a Gaussian charge and a fitted dipole between layers of calculated permittivity, lined up at the far atoms. As a check, HSE06 relaxed each state again in a cell of twice the area, without that search. A layer's band edges are calculated apart, in the same functional on a k-mesh, and lined up by the potential at its inner atoms. They are the bulk material's, and lack a thin layer's confinement, though a monolayer's are those of the lone sheet. A crystal's have r²SCAN's shift from spin–orbit coupling, which nothing else has, and a glass's lie in the tails of its bands. No energy has vibrations or temperature.", "known_errors": "Against 10 measured levels of dangling bonds at Si and SiC under SiO₂, HSE06 was 0.58 eV off on average (28% of the gap). That failed our check, as it did no better between like cases than predicting no change. On Si its +1/0 levels were on average 0.31 eV too low (28%), and its 0/−1 levels 0.13 eV too high (12%). On SiC those of a C adatom over a second-layer C, which may not be the measured centre, were 2.01 eV too high (62%). Against 46 measured levels of main-group defects in bulk crystals, placed in the middle of such stacks' channels, HSE06 gave a value for 43, and was 0.13 eV off on average (7% of the gap). That missed our marks, but beat predicting no change between like cases. Against 24 measured levels of transition metals placed likewise, HSE06 was 0.18 eV off on average (13% of the gap). That passed our check. Against 9 measured levels in insulators, which are less surely assigned, HSE06 gave a value for 7, and was 0.54 eV off on average (8% of the insulator's calculated gap), mostly too low. That missed our marks, but beat predicting no change between like cases. Against 36 measured valence offsets at insulators, HSE06 was 0.73 eV off on average (36% of their size), mostly too low. That missed our marks, but beat predicting no change between like cases. HSE06's isotropic hyperfine couplings were a median of 22% from 9 measured ones. That missed our marks, but beat predicting no change between like cases. This stack's HSE06 barrier for electrons from the valence edge of InP into amorphous Al₂O₃, as a mean over its interfaces, is 0.16 eV (4%) over the median of 2 laboratories' measurements, which span 0.6 eV. A 4×4 k-mesh moved r²SCAN's formation energies of seven defects by up to 0.03 eV (about 1%) in a stack on Si that is 12 Å wide, and a Si vacancy's by 0.18 eV (about 5%) in one of 11 Å. The search for forms had one round unless the method says two, and it can miss a lower one, above all in a glass. After one round, a harder search put some charge over 0.1 eV lower in r²SCAN in 18 of 70 random defects, by 0.55 eV on average (19% of those formation energies) and up to 1.3. After two, a third round did so in 8 of 50 others, by 0.47 eV on average (23% of those formation energies) and up to 1.0. A state with fewer than two unpaired electrons had our DFT code's light search for lower electronic states, and its standard one lowered none of 180 such states. In 139 defects, VASP's r²SCAN levels on the same structures differed by 0.02 eV on average (0.8% of the first layer's HSE06 gap).", "notes": ["At a level outside the gap of InP, one of the two charges would in time give its carrier to those bands. It stays at the defect here, since this thin cell's gap is wider or its own atoms hold it."], "conventions": "Edges, levels and orbitals count from each functional's own valence edge of InP, where that layer comes nearest to the defect. A formation energy has the Fermi level there, and exchanges atoms with O₂ molecules. Atoms keep their numbers in the clean stack. The near atoms' places count from the defect's centre, with z across the layers. Each is at its periodic image nearest that, so a bond may cross the cell's edge. An IAO charge is an atom's charge in our DFT code's intrinsic atomic orbitals. A distortion includes any shift of whole layers against each other, which so small a cell can exaggerate.", "band_edges_eV": {"HSE06": {"InP": {"valence": 0.0, "conduction": 1.32}, "amorphous Al₂O₃": {"valence": -1.23, "conduction": 4.2}}, "HISS": {"InP": {"valence": 0.0, "conduction": 1.7}, "amorphous Al₂O₃": {"valence": -1.68, "conduction": 4.83}}, "TASK": {"InP": {"valence": 0.0, "conduction": 1.78}, "amorphous Al₂O₃": {"valence": -0.76, "conduction": 5.36}}, "r²SCAN": {"InP": {"valence": 0.0, "conduction": 1.0}, "amorphous Al₂O₃": {"valence": -0.69, "conduction": 3.69}}, "G₀W₀ from HSE06, in the bulk crystal, on HSE06's scale, with no like correction to the defect's levels": {"known_error": "G₀W₀'s edges aren't shown to be better than the hybrids'. It has no vertex terms or vibrations, its gap of Si is 1.41 eV, or 26% over the 1.12 measured at room temperature, and a start from r²SCAN made seven crystals' gaps 6 to 15% narrower.", "InP": {"valence": -0.57, "conduction": 0.9}}}, "lowest held charges as the Fermi level rises through the gap of InP": {"HSE06": ["0"], "HISS": ["0"], "TASK": ["0"], "r²SCAN": ["0"]}, "charge_transition_levels": [{"charges": "+1/0", "eV": {"HSE06": -0.16, "HISS": -0.08, "TASK": -0.31}, "against InP": {"under the valence edge": ["HSE06", "HISS", "TASK"]}, "in_HSE06": {"both_charges_can_be_the_lowest": true, "mass_weighted_distortion_angstrom_root_u": 4.7, "from the edges of InP, eV": {"over_valence": -0.16, "under_conduction": 1.48}, "from the edges of amorphous Al₂O₃, eV": {"over_valence": 1.08, "under_conduction": 4.36}, "at the fixed atoms of charge +1": {"vertical_level_eV": 0.28, "relaxation_energy_eV": 0.43}, "eV in a cell of twice the area": -0.13}}], "charge_states": [{"charge": "+1", "formation_energy_eV": {"HSE06": -1.11, "HISS": -1.36}, "in_HSE06": {"net_spin_moment_mu_B": 1, "atoms": [{"atom": "O263", "bonds_angstrom": {"P46": 1.546, "In49": 2.098}, "bond_angles_degrees": [151.7], "iao_charge": -0.81}, {"atom": "P46", "bonds_angstrom": {"O263": 1.546, "In35": 2.6, "In38": 2.602, "In56": 2.746}, "bond_angles_degrees": [85.7, 105.7, 112.6, 114.2, 114.8, 118.8], "iao_charge": 0.54, "iao_charge_in_the_clean_stack": -0.32}, {"atom": "In49", "bonds_angstrom": {"O263": 2.098, "P57": 2.513, "P41": 2.514, "P62": 2.516}, "bond_angles_degrees": [92.2, 98.3, 108.0, 116.5, 117.2, 118.4], "iao_charge": 0.54, "iao_charge_in_the_clean_stack": 0.32}], "new_bonds_angstrom": {"P46–O263": 1.55, "In49–O263": 2.1}, "broken_bonds_angstrom": {"P46–In49": 3.54}, "largest_move_of_a_host_atom_angstrom": {"within 5 Å": 0.56, "beyond": 0.15}, "hirshfeld_spins": {"P46": 0.35, "O263": 0.17, "In56": 0.08, "P47": 0.07}, "hyperfine_couplings_MHz": [{"atom": "P46", "isotope": "P-31", "isotropic": 14.2, "principal_values": [-134.9, -120.9, 298.6]}, {"atom": "In56", "isotope": "In-115", "isotropic": -166.4, "principal_values": [-209.8, -208.8, -80.5]}, {"atom": "P47", "isotope": "P-31", "isotropic": 48.3, "principal_values": [15.9, 18.2, 110.8]}, {"atom": "In38", "isotope": "In-115", "isotropic": -91.2, "principal_values": [-108.4, -105.8, -59.4]}], "localised_orbitals": [{"eV": 0.2, "spin": "down", "filling": 0.0, "share_on_the_near_atoms": 0.71, "largest_shares": {"P46": 0.31, "O263": 0.14, "In56": 0.1, "P47": 0.07}}], "included_correction_for_periodic_images_eV": 0.05, "near_atoms_angstrom": {"O263": [-0.15, 0.53, 0.5], "P46": [-0.72, 1.3, -0.72], "In49": [1.3, -0.69, 1.4], "In38": [-2.19, -0.41, -2.01], "P41": [2.52, -1.92, -0.43], "P62": [-0.44, -2.0, 2.65], "In35": [1.06, 2.67, -2.03], "In56": [-2.14, 2.74, 1.13], "P30": [-0.52, -1.77, -3.35], "P57": [2.57, 1.09, 2.63], "In33": [0.95, -3.32, -1.9], "P45": [-3.44, -1.9, -0.39], "In54": [-1.92, -3.37, 1.07], "P25": [2.48, 1.05, -3.43], "P61": [-3.41, 1.06, 2.52], "In34": [3.95, -0.37, -1.9], "In70": [-1.89, -0.39, 4.01]}}, "change of HSE06's formation energy in a cell of twice the area, eV": 0.06}, {"charge": "0", "formation_energy_eV": {"HSE06": -1.27, "HISS": -1.44, "r²SCAN": -1.43}, "in_HSE06": {"net_spin_moment_mu_B": 0, "atoms": [{"atom": "O263", "bonds_angstrom": {"P46": 1.571, "In49": 2.038}, "bond_angles_degrees": [149.0], "iao_charge": -0.89}, {"atom": "P46", "bonds_angstrom": {"O263": 1.571, "In38": 2.53, "In56": 2.543, "In35": 2.557}, "bond_angles_degrees": [90.9, 110.5, 111.1, 112.5, 114.0, 115.9], "iao_charge": 0.44, "iao_charge_in_the_clean_stack": -0.32}, {"atom": "In49", "bonds_angstrom": {"O263": 2.038, "P57": 2.517, "P41": 2.522, "P62": 2.527}, "bond_angles_degrees": [91.4, 94.0, 113.0, 117.1, 117.2, 117.6], "iao_charge": 0.55, "iao_charge_in_the_clean_stack": 0.32}], "new_bonds_angstrom": {"P46–O263": 1.57, "In49–O263": 2.04}, "broken_bonds_angstrom": {"P46–In49": 3.48}, "largest_move_of_a_host_atom_angstrom": {"within 5 Å": 0.57, "beyond": 0.2}, "included_correction_for_periodic_images_eV": 0.0, "near_atoms_angstrom": {"O263": [0.0, 0.0, 0.0], "P46": [-0.7, 1.23, -0.68], "In49": [1.32, -0.71, 1.38], "In38": [-2.17, -0.32, -2.05], "P41": [2.59, -1.97, -0.4], "P62": [-0.43, -1.99, 2.67], "In56": [-1.98, 2.62, 1.02], "In35": [0.99, 2.61, -2.0], "P57": [2.54, 1.12, 2.61], "P30": [-0.53, -1.77, -3.34], "In33": [0.95, -3.28, -1.87], "P45": [-3.42, -1.86, -0.42], "In54": [-1.91, -3.33, 1.05], "P25": [2.48, 1.05, -3.41], "P61": [-3.38, 1.08, 2.52], "In34": [3.96, -0.38, -1.88], "In70": [-1.9, -0.38, 4.0]}}, "change of HSE06's formation energy in a cell of twice the area, eV": 0.08, "higher_forms_without_the_electronic_search": {"r²SCAN": [{"eV_higher": 0.03, "net_spin_moment_mu_B": 0, "new_bonds_angstrom": {"P41–O263": 1.58, "In49–O263": 2.05}, "broken_bonds_angstrom": {"P41–In49": 3.46}}, {"net_spin_moment_mu_B": 0, "new_bonds_angstrom": {"In35–O263": 2.06, "P46–O263": 1.58}, "broken_bonds_angstrom": {"In35–P46": 3.45}}]}}], "to_add_to_HSE06's_formation_energies_eV": {"with O from amorphous Al₂O₃ that is in equilibrium with the element Al": 5.0}, "HSE06's levels beyond that range, without the electronic search, eV": {"0/−2": 1.71}, "charges_tried_and_not_held": {"HSE06": {"+2": "a hole lay in the stack's own filled states, wholly or in part"}, "r²SCAN": {"+2": "a hole lay in the stack's own filled states, wholly or in part", "+1": "a hole lay in the stack's own filled states, wholly or in part", "−1": "a hole lay in the stack's own filled states, wholly or in part"}}, "agreement_of_the_functionals": {"formation_energies_of_one_sign": "2 of 2"}, "run_times": ["r²SCAN relaxation in our DFT code (262 atoms): 101 s on 16 vCPUs (AMD EPYC).", "search of the defect's forms with the learned potential PET-MAD, 2 runs (263 atoms): 387 to 432 s each on 16 vCPUs (AMD EPYC).", "r²SCAN single point with a search for lower states in our DFT code (262 atoms): 168 s on 16 vCPUs (AMD EPYC).", "r²SCAN rough single points on the proposed forms in our DFT code, 8 runs (263 atoms): 160 to 295 s each on 16 vCPUs (AMD EPYC 9755, Intel Xeon 6975P-C, Intel Xeon Platinum 8375C).", "r²SCAN relaxation in our DFT code, 17 runs (262 to 263 atoms): 12 to 42 s each on one H100.", "relaxations with a learned potential, and not DFT, 4 runs (263 atoms): 5 to 12 s each on one shared H100.", "r²SCAN single point with a search for lower states in our DFT code, 2 runs (263 atoms): 14 to 16 s each on one H100.", "HSE06 relaxation in our DFT code (262 atoms): 233 s on 32 vCPUs (AMD EPYC).", "HSE06 single point with a search for lower states in our DFT code (262 atoms): 54 s on one H200.", "HSE06 relaxation in our DFT code, 6 runs (263 to 525 atoms): 16 to 115 s each on one H100.", "HSE06 single point with a search for lower states in our DFT code, 3 runs (263 atoms): 51 to 55 s each on one H100.", "HISS single point with a search for lower states in our DFT code, 2 runs (263 atoms): 68 to 76 s each on one H100.", "HISS single point with a search for lower states in our DFT code (262 atoms): 61 s on one H200.", "TASK single point with a search for lower states in our DFT code, 2 runs (263 atoms): 19 to 21 s each on one H100.", "TASK single point with a search for lower states in our DFT code (262 atoms): 163 s on 16 vCPUs (AMD EPYC).", "HSE06 relaxation in our DFT code (524 atoms): 54 s on one H200."]}